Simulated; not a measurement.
{"formula": "Ca3Sb4", "space_group": "Fdd2", "property": "Bader charges", "method": {"name": "r²SCAN+rVV10, with Bader's analysis of the density", "program": "our DFT code", "known_error": "In our tests on over 100 crystals, our DFT code's and VASP's mean charges of an element differed by 0.01 e in the median, and by about 0.3 e at most, in perchlorates, where our DFT code's match a calculation with all the electrons."}, "notes": ["Sites are numbered by element in the order of the structure's list, and are given only where an element's atoms differ by 0.05 e or more.", "A Bader charge is not an oxidation state: in a salt it's usually smaller, and in an alloy it also counts how the atoms share the space.", "Our own script averages the atoms' charges, and gives any maximum of the density on a bond between two like atoms of a non-metal or metalloid to those atoms.", "Electrons between the atoms, as in an electride, count as an atom's unless the density has a maximum there.", "The values leave out spin–orbit coupling."], "values": {"mean_charges_e": {"Ca": 1.39, "Sb": -1.05}, "charges_of_unlike_sites_e": {"Sb1": -1.33, "Sb2": -0.76}, "mean_basin_volumes_Å3": {"Ca": 15.0, "Sb": 40.6}}, "structure": {"cell": {"a": 15.483, "b": 17.944, "c": 5.968}, "sites": [["Ca", "8a", 0, 0, 0], ["Ca", "16b", 0.0118, 0.1759, 0.3489], ["Sb", "16b", 0.08, 0.3451, 0.3481], ["Sb", "16b", 0.0878, 0.4703, 0.0126]], "relaxed_in": "r²SCAN+rVV10", "starting_structure": "a calculated one, made by putting other elements into a structure from the Materials Project or the Crystallography Open Database and relaxing it with the learned potential PET-OMat"}, "ground_state": {"method": "r²SCAN+rVV10", "program": "our DFT code", "energy_above_hull_meV_per_atom": 29, "magnetic_order": "none"}, "run_times": {"this_property": ["Our DFT code, r²SCAN+rVV10 single point with Bader charges (14 atoms, 324 k-points): 40 s on 16 vCPUs (AMD EPYC)."]}}